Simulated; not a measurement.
{"fragment": "Hf(NH2)(HF)F2", "formula": "HfH3NF3", "face": "HfN(100)", "about": "Part of a network of reactions for the thermal atomic layer deposition of HfN on itself. The slab was cut from the crystal at rev-vdW-DF2's lattice (a = 4.529 Å), and is 6.9 Å thick, with its lowest 50% of atoms held and Hf and N outermost. In rev-vdW-DF2 it had the lowest surface energy of 6 endings with the film's own formula, of 6 low-index faces that aren't polar, each in its smallest cell. In rev-vdW-DF2's tests of this slab with Cl, CO and an adatom, a finer k-mesh than the energies' moved an energy of adsorption by up to 0.02 eV (1.1%), a wider cell (where the site was the same) by 0.01 eV (0.6%), and more held layers by 0.07 eV (3.0%), where the percentages are of those energies' mean size. Its low work function can bring the program's warning of density in the vacuum, but 7.5 Å more vacuum moved the energies of NH₃, NH₂ and Br by at most 0.001 eV (0.1% of their binding). Vibrations are taken on a rigid slab, so by the reduced mass the stretch of a bond to one of its N, other than H's, can be a quarter or more too low.", "method": "Plane-wave PAW DFT. rev-vdW-DF2 made the structures and vibrations, from starts that learned potentials proposed, and r²SCAN+rVV10, optB88-vdW and RPBE are single points on those structures. optB88-vdW is close kin to rev-vdW-DF2, so their agreement shows little, and RPBE has no dispersion, so it binds large fragments too weakly. A star marks what is adsorbed. Each fragment is alone in its cell on a clean face, where a film that grows is crowded and rough. Energies are electronic, with no zero-point energy unless they say so. The slab is Hf40N40, with its lowest 40 atoms held, in a cell of 1.03 nm² by 25 Å, with a dipole correction. Its k-mesh is 2×2 shifted for structures and 3×3 for energies, which are extrapolated from a Gaussian smearing of 0.2 eV. Each energy had a search for lower electronic states. rev-vdW-DF2's also tested for a magnet, and the other methods have spin only where it found one. Free molecules and solids were relaxed in rev-vdW-DF2 too, in cells and meshes of their own, and each method has one cutoff for them and the slab. Atoms count as bonded within 1.22 times the sum of their covalent radii plus 0.1 Å, and hollows of different stacking aren't told apart. Wavenumbers are with the slab held still, so by the reduced mass the stretch of a bond to one of its atoms is too low, by up to about half where that atom is much the lighter.", "search": "The learned potential PET-MAD relaxed 112 starts, which were made by docking it at random sites. It then tried 96 changes to the lowest. Another learned potential relaxed 144 more starts. DFT relaxed 5 of the proposed structures.", "known_errors": ["Against 9 binding energies of H, O and small molecules on Ru, Rh and Ir, derived from measurements, the mean absolute error was 0.33 eV (29% of the mean size) in rev-vdW-DF2, 0.49 (43%) in r²SCAN+rVV10, 0.33 (29%) in optB88-vdW and 0.29 (25%) in RPBE. In rev-vdW-DF2, all of them were too strong. RPBE's error is mostly that of NH₃ and two alkanes, which it binds too weakly or not at all. In rev-vdW-DF2, 7 differences between them of over 0.2 eV (0.61 on average) were 25% off, and 100% had the right sign. So rev-vdW-DF2 missed our pass mark (0.2 eV and 25%, with differences under 50% off and 85% right in sign). Trends between faces are barely tested. No measured case had a halogen, a precursor or a large ligand, or was on Mo or a compound.", "In all 26 whole reactions that were checked against tabulated enthalpies (of metal halides, carbonyls and RuO₄), all four methods put the way from the gaseous precursor to the film too far uphill, by a mean 1.6 to 1.9 eV a molecule (47% to 57% of the mean size). Their spread doesn't show this error, and how it's shared among the steps is unknown.", "A random 75 early fragments were searched again, about three times as hard and from another seed. In rev-vdW-DF2 that found a state over 0.1 eV lower (3% of a mean formation energy) in 6 of them, by at most 0.8 eV. The larger ones among them had had about 50 to 65 starts on PET-MAD, where later ones have 112."], "first_starts_that_became_something_else_on_PET-MAD": {"Hf(NH2)F3* + H*": 65, "Hf(NH3)F3*": 21, "HfH(NH2)F3*": 9, "Hf(NH2)F2* + HF*": 6, "others": 1}, "formation_energy_eV": {"reaction": "Hf(solid) + 3 HF(g) + NH3(g) → Hf(NH2)(HF)F2* + 1.5 H2(g)", "rev-vdW-DF2": -6.21, "r²SCAN+rVV10": -6.97, "optB88-vdW": -6.62, "RPBE": -4.78, "range": "2.19 eV, 36% of their mean size (0.76 eV without RPBE)", "signs": "agree"}, "in_rev-vdW-DF2": {"bonded": "Hf to 4 Hf and 1 N; F to 1 Hf (×2); N to 1 Hf", "bonds_to_the_slab_Å": {"Hf1–N(s)": [2.08], "Hf1–Hf(s)": [3.02, 3.16, 3.17, 3.29], "F4–Hf(s)": [2.29], "F5–Hf(s)": [2.16], "N6–Hf(s)": [2.34]}, "own_bonds_Å": {"Hf1–F2": 2.36, "F2–H3": 0.97, "Hf1–F4": 2.16, "Hf1–F5": 2.17, "Hf1–N6": 2.16, "N6–H7": 1.03, "N6–H8": 1.03}, "bader_charge_e": -0.51, "bader_charges_e": {"Hf1": 1.77, "F2": -0.75, "H3": 0.72, "F4": -0.81, "F5": -0.78, "N6": -1.34, "H7": 0.34, "H8": 0.34}, "work_function_eV": {"clean": 2.87, "with_it": 2.89}, "d_band_centre_of_the_bonded_atoms_when_clean_eV": 1.44, "largest_move_of_a_slab_atom_Å": 0.15, "wavenumbers_cm-1": "36 75 84 99 127 137 149 155 207 266 285 310 347 381 468 493 613 617 650 810 1464 3222 3321 3409", "poses_and_their_eV_above_it_on_the_structures_mesh": [["Hf to 4 Hf and 1 N; F to 1 Hf (×2); N to 1 Hf", 0.0], ["Hf to 4 Hf and 1 N; F to 1 Hf; N to 1 Hf", 0.03], ["Hf to 4 Hf and 1 N; F to 1 Hf; N to 1 Hf", 0.15], ["Hf to 4 Hf and 1 N; F to 1 Hf; N to 1 Hf", 0.17]], "structure_Å": "Hf1 0.00 0.00 2.09; F2 1.01 -0.07 4.22; H3 1.72 -0.58 3.78; F4 1.85 -1.11 2.22; F5 -1.02 -1.92 2.09; N6 -1.97 0.84 2.31; H7 -2.02 1.80 2.67; H8 -2.71 0.30 2.76; Hf(s) 0.95 1.96 -0.01; Hf(s) 2.00 -1.17 -0.07; Hf(s) -2.17 0.92 -0.02; Hf(s) -1.15 -2.22 -0.04; N(s) -0.11 -0.17 0.01"}, "doubts": ["Some of these results are doubtful; see the notes after them."], "notes_on_the_results": {"doubts": ["In DFT 1 of its 5 starts didn't stay whole, and the lowest of those became HfH(NH2)F3*, so this minimum may be a high and short-lived one, whose energy is no guide to how strongly the face binds it."]}, "run_times": ["a search for a fragment's poses with the learned potential PET-MAD (88 atoms): 614 s on 16 vCPUs (AMD EPYC).", "relaxations with a learned potential, and not DFT (88 atoms): 26 s on one shared H100.", "rev-vdW-DF2 relaxation of a slab, 6 runs (80 to 88 atoms): 41 to 605 s each on 16 vCPUs (AMD EPYC, Intel Xeon).", "rev-vdW-DF2 single point on a slab, with a search for lower electronic states, 4 runs (80 to 88 atoms): 50 to 641 s each on 16 vCPUs (AMD EPYC, Intel Xeon).", "r²SCAN+rVV10 single point on a slab, with a search for lower electronic states, 2 runs (80 to 88 atoms): 185 to 870 s each on 16 vCPUs (AMD EPYC, Intel Xeon).", "optB88-vdW single point on a slab, with a search for lower electronic states, 2 runs (80 to 88 atoms): 68 to 173 s each on 16 vCPUs (AMD EPYC, Intel Xeon).", "RPBE single point on a slab, with a search for lower electronic states, 2 runs (80 to 88 atoms): 60 to 117 s each on 16 vCPUs (AMD EPYC, Intel Xeon).", "rev-vdW-DF2 force constants of an adsorbate by finite differences in the DFT code, 2 runs (88 atoms): 445 to 998 s each on 16 vCPUs (AMD EPYC, Intel Xeon)."]}